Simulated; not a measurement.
{"formula": "Pd3CuAu2", "space_group": "Cmmm", "property": "Bader charges", "method": {"name": "r²SCAN, with Bader's analysis of the density", "program": "our DFT code", "known_error": "In our tests on over 100 crystals, our DFT code's and VASP's mean charges of an element differed by 0.01 e in the median, and by about 0.3 e at most, in perchlorates, where our DFT code's match a calculation with all the electrons."}, "notes": ["Sites are numbered by element in the order of the structure's list, and are given only where an element's atoms differ by 0.05 e or more.", "A Bader charge is not an oxidation state: in a salt it's usually smaller, and in an alloy it also counts how the atoms share the space.", "Our own script averages the atoms' charges, and gives any maximum of the density on a bond between two like atoms of a non-metal or metalloid to those atoms.", "Electrons between the atoms, as in an electride, count as an atom's unless the density has a maximum there.", "The values leave out spin–orbit coupling."], "values": {"mean_charges_e": {"Pd": -0.03, "Cu": 0.32, "Au": -0.11}, "charges_of_unlike_sites_e": {"Au1": -0.23, "Au2": -0.08, "Au3": -0.08}, "mean_basin_volumes_Å3": {"Pd": 15.3, "Cu": 11.3, "Au": 17.1}}, "structure": {"cell": {"a": 3.969, "b": 11.949, "c": 7.712}, "sites": [["Pd", "4k", 0, 0, 0.2412], ["Pd", "8n", 0, 0.3298, 0.2325], ["Cu", "4i", 0, 0.1669, 0], ["Au", "2b", 0.5, 0, 0], ["Au", "2c", 0.5, 0, 0.5], ["Au", "4j", 0, 0.1672, 0.5]], "relaxed_in": "r²SCAN", "starting_structure": "a calculated one from the Alexandria database"}, "ground_state": {"method": "r²SCAN", "program": "our DFT code", "energy_above_hull_meV_per_atom": 22, "magnetic_order": "none"}, "run_times": {"this_property": ["Our DFT code, r²SCAN single point with Bader charges (12 atoms, 540 k-points): 11 s on 16 vCPUs (AMD EPYC)."]}}